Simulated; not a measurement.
{"formula": "Sc2ZnGa2", "space_group": "C2/m", "property": "orbital make-up of the electronic states", "method": {"name": "r²SCAN, with Löwdin's projections of the states", "program": "our DFT code", "known_error": "In our tests on 61 crystals, our DFT code and VASP agreed within 0.05 eV on a centre and 1 point on a share nine times in ten, but another choice of orbitals often changes a share by 10 to 60% of itself, and typically moves a centre by 0.1 eV, or by 0.3 for an early metal's d and 0.7 for a metal's p."}, "notes": ["Our DFT code projects the states on free atoms' orbitals, made orthogonal by Löwdin's method, and our own script averages over energy, so counts and shares are approximate.", "A shell's centre is the mean energy of the middle 80% of its filled states, over all its element's atoms, and its marks are the means around their 10% and 90% points. Its count includes its share of the bonds, so a formally empty shell has one too.", "In our tests against measurement (in arXiv:1505.05245 and arXiv:2007.11150), r²SCAN put the d states of Zn and Cd 1.6 to 3.2 eV too high.", "Energies are from the Fermi level, and states are counted down to −17 eV. A shell may have gaps between its marks, so its centre is a mean and needn't be a level. Weight in a distant band can pull a mark far out, and the centre too.", "Densities of states are of both spins, and are converged to about 5%, except beside narrow peaks and in dips. Those at the Fermi level are averaged over about 0.1 eV, so beside a steep edge they take in its tail.", "The rest of the states lies in shells that aren't named, such as most elements' outer s, or in no orbital, as between the atoms. Most metals' empty p shells aren't projected on, so their neighbours' counts and shares take in part of that weight.", "The d shell of Sc is wide enough to take in part of the neighbours' states, so its weight in the filled states and at the Fermi level can be too high."], "caution": "The crystal's structure or ground state is in some doubt; see the notes after the results.", "values": {"filled_shells": {"Sc 3d": {"electrons_per_atom": 1.8, "centre_eV": -1.54, "lower_mark_eV": -5.5, "upper_mark_eV": -0.2}, "Zn 3d": {"electrons_per_atom": 9.9, "centre_eV": -7.62, "lower_mark_eV": -7.9, "upper_mark_eV": -7.3}, "Ga 4s": {"electrons_per_atom": 1.2, "centre_eV": -6.7, "lower_mark_eV": -9.1, "upper_mark_eV": -2.9}, "Ga 4p": {"electrons_per_atom": 2.9, "centre_eV": -2.53, "lower_mark_eV": -6.5, "upper_mark_eV": -0.7}}, "states_at_the_fermi_level_per_eV_per_atom": 0.43, "mean_states_per_eV_per_atom_in_ranges_from_the_fermi_level": {"−1.5 to 0 eV": 0.61, "−0.3 to 0 eV": 0.51, "0 to 0.3 eV": 0.44, "0 to 1.5 eV": 0.56}, "shares_at_the_fermi_level_percent": {"Sc 3d": 70, "Ga 4p": 20, "Ga 4s": 1, "Zn 3d": 1, "the rest": 8}, "states_at_the_fermi_level_per_eV_per_atom_of_its_element": {"Sc 3d": 0.76, "Zn 3d": 0.014, "Ga 4s": 0.014, "Ga 4p": 0.21}}, "structure": {"cell": {"a": 10.117, "b": 4.168, "c": 9.779, "beta": 117.11}, "sites": [["Sc", "4i", 0.0098, 0, 0.327], ["Sc", "4i", 0.1797, 0, 0.0953], ["Zn", "4i", 0.2781, 0, 0.6559], ["Ga", "4i", 0.3613, 0, 0.43], ["Ga", "4i", 0.4727, 0, 0.1156]], "relaxed_in": "r²SCAN", "starting_structure": "a calculated one from the Alexandria database"}, "ground_state": {"method": "r²SCAN", "program": "our DFT code", "energy_above_hull_meV_per_atom": 32, "magnetic_order": "ferromagnetic", "kind_of_order_is_decided_in_this_method": false}, "notes_on_the_results": {"notes": ["Within 1.5 eV of the Fermi level the density of states, per eV and atom and averaged over about 0.1 eV, is highest (0.77) at −1.10 eV. Within 1.5 eV of the Fermi level it is lowest (0.42) at +0.10 eV.", "The remaining notes are on the crystal's structure and ground state.", "The magnetic order is undecided, since the lowest states are too close to rank with confidence. DFT often gives a metal weak moments that the real one lacks, so this one's may not be real."]}, "run_times": {"this_property": ["Our DFT code, r²SCAN single point with density of states (10 atoms, 10×10×10 k-mesh, 18×18×18 k-mesh for the density of states, spin-polarised): 8.1 min on 16 vCPUs (Intel Xeon)."]}}